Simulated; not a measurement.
{"formula": "CdZnGe2P4", "space_group": "I-4", "property": "point defect", "of": {"defect": "O on P's site"}, "method": {"name": "HSE06 supercell at one k-point, with the atoms held where r²SCAN left them after a search in PBEsol, and corrected for its size", "program": "VASP 6.6.1, with our DFT code for the band gap and the permittivities, and pydefect 0.10.1 for the correction", "known_error": "Twenty donors' levels were 0.13 eV from measured ones on average, but the eight deeper than 0.1 eV were 0.3 off and the worst 1.2."}, "notes": ["Charges from +1 to −3 were calculated, in a supercell of 48 atoms whose images lie 10.4 Å apart. There, at one mean-value k-point, away from Γ, VASP relaxed 19 defect structures with PBEsol, and then, with r²SCAN, the best at each charge that the defect held. A relaxation stops, often at its first step in the second functional, once it is predicted to gain under 4 meV more in the first or 8 meV in the second, and that gain is counted. One that runs out of steps may have up to 50 meV left. The size correction (after Kumagai and Oba) uses a static permittivity of 12.8 to 12.9 by axis.", "Only the nearest neighbours are listed, so longer bonds may be left out.", "The remaining notes are on the crystal's structure and ground state.", "The gap in r²SCAN is typically 20 to 30% too narrow, by our tests."], "structure": {"cell": {"a": 5.594, "c": 10.817}, "sites": [["Cd", "2a", 0, 0, 0], ["Zn", "2c", 0, 0.5, 0.25], ["Ge", "2b", 0, 0, 0.5], ["Ge", "2d", 0, 0.5, 0.75], ["P", "8g", 0.2311, 0.2379, 0.6302]], "relaxed_in": "r²SCAN", "starting_structure": "a calculated one from the Open Quantum Materials Database"}, "values": {"host_band_gap_eV": 1.84, "stable_charges": [1, -1], "further_charges_may_be_stable": true, "transition_levels": [{"charges": "+1/-1", "above_valence_band_eV": 1.02, "below_conduction_band_eV": 0.83}]}, "ground_state": {"method": "r²SCAN", "program": "our DFT code", "energy_above_hull_meV_per_atom": 12, "magnetic_order": "none"}, "notes_on_the_results": {"notes": ["VASP then ran HSE06 on five of the defect's structures and on the perfect cell, with the atoms held. Those are the states that were stable in r²SCAN or might become so, and the hybrid hasn't tested any other charge. The valence-band top is the perfect cell's highest level, moved by r²SCAN's step from its k-point to the true top, and the gap of 1.8 eV is HSE06's by our DFT code.", "As the Fermi level rises through the gap, the defect's charge goes from +1 to −1. (+1/−1) lies 1.02 eV above the valence-band top and 0.83 eV below the conduction-band bottom. It takes more than one electron at once, but there the charge 0 lies 0.05 eV higher, so near that a negative U isn't shown.", "Counting from the valence-band top, the study from r²SCAN's energies, in the same gap, has (+1/0) at 0.91 eV; (0/−1) at 0.93 eV.", "At a charge of +1, it has 2 Ge at 1.93 Å and 1 Cd at 2.48 Å, where P had 2 Ge at 2.34 Å, 1 Zn at 2.39 Å and 1 Cd at 2.53 Å (of which 1 Zn is now 3.41 Å away), and lies 0.6 Å off the site. At a charge of −1, it has 1 Ge at 1.82 Å, 1 Zn at 2.01 Å and 1 Cd at 2.29 Å, where P had 2 Ge at 2.34 Å, 1 Zn at 2.39 Å and 1 Cd at 2.53 Å (of which 1 Ge is now 2.96 Å away), and lies 0.8 Å off the site."]}, "run_times": {"this_property": ["Our DFT code, r²SCAN single point (8 atoms, 4×4×4 k-mesh): 5 s on 4 vCPUs (Intel Xeon 6975P-C).", "Our DFT code, HSE06 single point with band energies (8 atoms, 5×5×5 k-mesh, bands at 2 k-points): 71 s on 16 vCPUs (AMD EPYC).", "Our DFT code, r²SCAN single point with band energies (8 atoms, 128 k-points, bands at 4 k-points): 6 s on 4 vCPUs (AMD EPYC).", "Our DFT code, r²SCAN DFPT Γ-point phonons, permittivity and Born charges with their ground state (8 atoms, 128 k-points, 9×9×9 k-mesh for the density and further k-points of its own for the field's response): 1.7 min on 16 vCPUs (AMD EPYC).", "pydefect, finite-size charge corrections, 24 runs: 2 to 3 s each on 4 vCPUs (AMD EPYC), summing to 58 s.", "Its runs, timed or not, include those on the perfect crystal, and the semilocal search for the defect's structures."]}}